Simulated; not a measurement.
{"formula": "Sr4Al6WO16", "space_group": "I-43m", "property": "quasiparticle band gap", "method": {"name": "G₀W₀ from r²SCAN, without phonons or spin–orbit coupling, but for the values that name the coupling", "program": "dft", "known_error": "In our tests on 47 oxides of early transition metals, G₀W₀ from r²SCAN was nearly always too wide: by 0.3 eV on average against ten band gaps, and by 1.2 against 37 edges of absorption. With Ti, V or Cr that is probably partly because our basis is incomplete."}, "notes": ["For the gap with spin–orbit coupling, each band edge is moved as the coupling moves it in r²SCAN.", "Excitons absorb light below this gap: by some tens of meV in a covalent semiconductor, by up to several tenths of an eV in an oxide, and by 1 to 4 eV where molecular ions or separate groups, such as NO₂⁻ or VO₄³⁻, hold them.", "The DFT code gives the quasiparticle levels, and our own scripts extrapolate them in plane waves and k-points and interpolate them onto a denser mesh of k-points."], "structure": {"cell": {"a": 9.532}, "sites": [["Sr", "8c", 0.2467, 0.2467, 0.2467], ["Al", "12d", 0.25, 0.5, 0], ["W", "2a", 0, 0, 0], ["O", "8c", 0.3927, 0.3927, 0.3927], ["O", "24g", 0.1582, 0.1582, 0.4953]], "relaxed_in": "r²SCAN", "starting_structure": "a calculated one from the Materials Project"}, "values": {"band_gap_eV": 6.62, "gap_type": "direct", "valence_top_at": "Γ", "conduction_bottom_at": "Γ", "least_direct_gap_eV": 6.62, "numerical_error_eV": 0.12, "quasiparticle_weight_at_valence_top": 0.8, "quasiparticle_weight_at_conduction_bottom": 0.87, "gap_between_the_same_states_in_r²SCAN_eV": 4.17, "gap_between_the_same_states_with_bare_exchange_eV": 13.1, "band_gap_with_spin_orbit_eV": 6.62, "least_direct_gap_with_spin_orbit_eV": 6.62}, "ground_state": {"method": "r²SCAN", "program": "dft", "energy_above_hull_meV_per_atom": 21, "band_gap_eV": 4.17, "band_gap_with_spin_orbit_eV": 4.17, "magnetic_order": "none"}, "notes_on_the_results": {"notes": ["On 16 k-points, with the screening and the empty bands cut off at 100 eV, G₀W₀'s gap is an unconverged 5.89 eV. Extrapolating the mesh, from 8 and 16 points, changes that by −0.01 eV. Extrapolating the basis, by runs with harder PAW files and cutoffs of up to 260 eV on a coarser mesh, and by a remainder that is fitted to higher cutoffs in small cells, changes it by +0.73 eV. The numerical error is about ±0.12 eV, mostly from the basis.", "Spin–orbit coupling changes r²SCAN's gap by under 0.02 eV."]}, "run_times": {"this_property": ["G₀W₀@r²SCAN quasiparticle energies with their ground state, 3 runs (27 atoms): from 63 s (1 k-point, 1,067 bands, 100 eV screening cutoff) to 4.8 min (2×2×2 k-mesh, 1,067 bands, 100 eV screening cutoff) on 4 vCPUs (Intel Xeon), summing to 8.9 min.", "G₀W₀@r²SCAN quasiparticle energies with their ground state, 3 runs (27 atoms): from 3.0 min (1 k-point, 2,199 bands, 165 eV screening cutoff) to 14 min (1 k-point, 4,237 bands, 260 eV screening cutoff) on 16 vCPUs (Intel Xeon), summing to 22 min.", "r²SCAN single point with band energies (27 atoms, 3×3×3 k-mesh, bands at 1 k-point): 15 s on 4 vCPUs (Intel Xeon).", "r²SCAN+SOC single point with band energies (27 atoms, 3×3×3 k-mesh, with a search for the band edges): 74 s on 16 vCPUs (Intel Xeon).", "Together these used 6.9 vCPU-hours."]}}